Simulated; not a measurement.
{"formula": "Ca2Mn(BO3)2", "space_group": "P-1", "property": "magnetic ordering temperature, exchange couplings and magnons", "method": {"name": "r²SCAN+U (U = 1.7 eV on Mn) fit to collinear orders' energies, with a classical Monte Carlo", "program": "The DFT code and UppASD 6.0.2", "known_error": "On oxides and fluorides with a U it was mostly too low, and came within a quarter of the measured ordering temperature for 7 of 9 in our first test but only 1 of 11 in a second, where it gave 0.1 to 2 times the measured one, and it was far too high for a ferromagnetic iodide."}, "notes": ["The couplings are from the energies of collinear orders, with the relaxed crystal held. 14 runs were made, in cells of up to 22 atoms. The k-meshes have 40 to 48 points.", "They are fitted to E = −Σ J e·e over pairs of unit vectors, so a positive J favours parallel spins. There are 7 couplings, out to 7.7 Å, which take in those of longer bonds. They have as many terms as there are energies, so nothing tests the fit.", "The magnons are from linear spin-wave theory without anisotropy.", "The Curie–Weiss temperature is much rougher than an ordering temperature, and can have the wrong sign where couplings compete.", "A coupling's neighbours are the number of such pairs that an atom of its first site has, on average.", "With the same couplings, quantum spins S would have mean-field and Curie–Weiss temperatures (S + 1)/S times as large as these classical ones.", "With a U the couplings and magnons may still be too strong. Classical spins order too low, which can hide that in the temperature.", "The remaining notes are on the crystal's structure and ground state.", "In our tests on oxides of divalent Mn or Ni, the gap in r²SCAN with a U was mostly too narrow, by up to 1.8 eV.", "r²SCAN+U can choose the wrong magnetic order, or give one to a crystal that really has none."], "values": {"neel_temperature_K": 9.8, "mean_field_temperature_K": 21, "curie_weiss_temperature_K": -25, "model_keeps_the_order": true, "magnon_bandwidth_meV": 2.3, "fastest_magnon_speed_km_per_s": 1.6, "slowest_magnon_speed_km_per_s": 0.21, "mean_spins_with_what_they_induce_μB": {"Mn": 5.0}, "chief_couplings": [{"pair": "Mn–Mn", "distance_Å": 5.05, "neighbours": 2, "spins": "opposed", "J_meV": -0.23}, {"pair": "Mn–Mn", "distance_Å": 5.11, "neighbours": 2, "spins": "opposed", "J_meV": -2.23}, {"pair": "Mn–Mn", "distance_Å": 5.11, "neighbours": 2, "spins": "parallel", "J_meV": -0.19}, {"pair": "Mn–Mn", "distance_Å": 6.01, "neighbours": 2, "spins": "opposed", "J_meV": -0.44}, {"pair": "Mn–Mn", "distance_Å": 6.01, "neighbours": 2, "spins": "opposed", "J_meV": -0.06}, {"pair": "Mn–Mn", "distance_Å": 6.16, "neighbours": 2, "spins": "parallel", "J_meV": -0.02}, {"pair": "Mn–Mn", "distance_Å": 7.73, "neighbours": 2, "spins": "parallel", "J_meV": -0.05}]}, "structure": {"cell": {"a": 5.049, "b": 5.107, "c": 6.015, "alpha": 113.35, "beta": 91.77, "gamma": 119.53}, "sites": [["Ca", "2i", 0.2751, 0.4695, 0.6821], ["Mn", "1a", 0, 0, 0], ["B", "2i", 0.3394, 0.7912, 0.2468], ["O", "2i", 0.1923, 0.5134, 0.2931], ["O", "2i", 0.2209, 0.9966, 0.3086], ["O", "2i", 0.4241, 0.1557, 0.8671]], "relaxed_in": "r²SCAN+U (U = 1.7 eV on Mn)", "starting_structure": "a calculated one from the Alexandria database"}, "ground_state": {"method": "r²SCAN+U", "program": "dft", "energy_above_hull_meV_per_atom": 24, "magnetic_order": "antiferromagnetic"}, "notes_on_the_results": {"notes": ["All of one atom's couplings add up to: Mn +5.41 meV. In such a sum each counts as positive where it favours this order. In the model, parallel spins lie 5.9 meV per spin above this order, with the structure held.", "In the model this order is stable against every small turn, so no spiral, canting or other order lies lower."]}, "run_times": {"this_property": ["r²SCAN+U single point, 14 runs (22 atoms, spin-polarised): from 5 s (40 k-points) to 12 s (48 k-points) on 16 vCPUs, summing to 2.0 min.", "UppASD, classical Heisenberg Monte Carlo temperature scan with the model's ground state and spin waves (2 spins and 14 couplings per cell, supercells of some thousands of spins): 18 s on 16 vCPUs (AMD EPYC).", "Together these used 37 vCPU-minutes."]}}